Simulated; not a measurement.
{"formula": "K2Au3", "space_group": "Immm", "property": "plasma frequency and Fermi velocity", "method": {"name": "r²SCAN", "program": "The DFT code and BoltzTraP2 26.3.1", "known_error": "In our tests on 28 metals, its plasma frequencies missed the measured ones by 13% in the median and were mostly too high, most of all in the magnets Fe and FeSn, at 1.7 and 2.6 times the measured."}, "notes": ["BoltzTraP2 interpolated the bands from 258 irreducible k-points. The sums over the Fermi surface are at 300 K, without spin–orbit coupling. The plasma frequency is Drude's, unscreened. All electrons are taken to have one mean free path λ, which isn't calculated. Correlations that make electrons heavier are left out."], "values": {"plasma_frequency_eV": 4.2, "rms_fermi_velocity_1e5_m_per_s": 9.53, "resistivity_times_mean_free_path_1e-16_ohm_m2": 27.6, "lowest_plasma_frequency_eV": 2.44, "highest_plasma_frequency_eV": 5.0, "resistivity_times_mean_free_path_along_best_axis_1e-16_ohm_m2": 21.2, "resistivity_times_mean_free_path_along_worst_axis_1e-16_ohm_m2": 60.3}, "structure": {"cell": {"a": 4.894, "b": 5.507, "c": 10.011}, "sites": [["K", "4i", 0, 0, 0.3047], ["Au", "2b", 0, 0.5, 0.5], ["Au", "4g", 0, 0.2541, 0]], "relaxed_in": "r²SCAN", "starting_structure": "a measured one from the Crystallography Open Database"}, "ground_state": {"method": "r²SCAN", "program": "dft", "energy_above_hull_meV_per_atom": 0, "magnetic_order": "none"}, "notes_on_the_results": {"notes": ["The plasma frequency is 5.00 eV along b, 4.70 along a and 2.44 along c, with a root mean square of 4.20. On their own k-mesh, these sums have 0.20 states per eV and atom at the Fermi level.", "The resistivity times λ is 21.2 × 10⁻¹⁶ Ω m² along b, 22.3 along a and 60.3 along c, with a harmonic mean of 27.6."]}, "run_times": {"this_property": ["r²SCAN single point with band energies, 2 runs (5 atoms, 320 k-points): 14 s (bands at 110 k-points) and 38 s (bands at 258 k-points) on 4 vCPUs.", "r²SCAN single point with band energies (5 atoms, 320 k-points, bands at 320 k-points): 11 s on 16 vCPUs (AMD EPYC).", "BoltzTraP2, band interpolation and Boltzmann transport, 2 runs (5 atoms, 3 bands): 8 s (110 irreducible k-points) and 9 s (258 irreducible k-points) on 4 vCPUs (AMD EPYC).", "Together these used 7.5 vCPU-minutes."]}}